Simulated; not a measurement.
{"formula": "CsKOsBr6", "space_group": "C2", "property": "band gap", "method": {"name": "HSE06, without phonons or spin–orbit coupling", "program": "dft", "known_error": "In our one test on a magnet of a 4d or 5d metal HSE06's gap was about 2 eV wider than the measured one, and in 44 magnetic insulators of 3d metals it missed by 0.7 eV on average."}, "notes": ["Whether the gap is direct is judged in the zone of the magnetic cell, which is twice as large as the crystal's primitive cell and folds its bands.", "Spin–orbit coupling, which is left out, may change this gap.", "The remaining notes are on the crystal's structure and ground state.", "The magnetic orders were compared without spin–orbit coupling, which is strong on Os, and can change which is lowest.", "r²SCAN+rVV10 can choose the wrong magnetic order, or give one to a crystal that really has none."], "caution": "The crystal's structure or ground state is in some doubt; see the notes after the results.", "structure": {"cell": {"a": 8.317, "b": 11.064, "c": 7.594, "beta": 98}, "sites": [["Cs", "2a", 0, 0, 0], ["K", "2b", 0, 0.71, 0.5], ["Os", "2b", 0, 0.2931, 0.5], ["Br", "4c", 0.1708, 0.2921, 0.2513], ["Br", "4c", 0.1732, 0.4511, 0.6626], ["Br", "4c", 0.1767, 0.1366, 0.6643]], "relaxed_in": "r²SCAN+rVV10", "starting_structure": "a calculated one from the Alexandria database"}, "values": {"band_gap_eV": 1.64, "gap_type": "direct", "least_direct_gap_eV": 1.64, "band_gap_with_spin_orbit_eV": null}, "ground_state": {"method": "r²SCAN+rVV10", "program": "dft", "energy_above_hull_meV_per_atom": 121, "band_gap_eV": 0.56, "band_gap_with_spin_orbit_eV": 0.56, "magnetic_order": "antiferromagnetic"}, "notes_on_the_results": {"notes": ["HSE06 with spin–orbit coupling isn't set up here for magnets. The change that the coupling makes in r²SCAN+rVV10 would leave a gap of 1.64 eV, but what it does to this partly filled shell there needn't hold in HSE06.", "The remaining notes are on the crystal's structure and ground state.", "The crystal's relaxation began in space group P312 with 9 atoms in the primitive cell, and didn't keep that symmetry.", "By the formula's charges, its Os has four 5d electrons, and in an octahedron spin–orbit coupling usually leaves such an ion with no moment (J = 0). So the real crystal may well have no moments on Os, and no order of them. In our tests K₂OsBr₆ and Ba₂YIrO₆ kept their moments even with the coupling, though both are really non-magnetic (Warzanowski et al., doi:10.1103/PhysRevB.108.125120, 2023; and Hammerath et al., arXiv:1707.06027, 2017)."]}, "run_times": {"this_property": ["HSE06 single point with band energies (18 atoms, 12 k-points, bands at 4 k-points, spin-polarised): 44 s on 32 vCPUs (Intel Xeon)."]}}